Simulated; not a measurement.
{"title": "On GaN(0001), with three Cl for every four top Ga atoms, one Ga atom takes 1 H in exchange for the surface's halide", "sort": "ligand exchange", "process": "A model of a step in thermal atomic layer etching. Materials and reagents are varied systematically, so this pair needn't be a known or workable etch.", "surface": "GaN(0001), with three Cl for every four top Ga atoms. The reacting atom is one of the top Ga atoms, chosen for its bonds to Cl. It starts with 3 N and 2 Cl as neighbours, of which no Cl is terminal.", "notation": "Each energy is that of its equation's right side less the left, so it's negative where energy is released. What isn't in square brackets is a gas.", "series": [{"series": "On chlorides, heavier halides and chlorinated surfaces, a metal atom takes 1 H in exchange for the surface's halide", "what_changes": "the surface", "here": "GaN(0001), with three Cl for every four top Ga atoms"}, {"series": "On GaN(0001), with three Cl for every four top Ga atoms, one Ga atom takes 1 of an anionic ligand in exchange for the surface's halide", "what_changes": "the ligand", "here": "H"}, {"series": "On GaN(0001), with three Cl for every four top Ga atoms, one Ga atom takes one H after another", "what_changes": "their number", "here": 1}], "method": {"slab": "The slab was cut from the bulk crystal, with 4 bilayers, and H on three in four of the back's N atoms, which fills its bands. The lowest 2 bilayers and those H are held. For this record DFT relaxed all but the 57 held atoms of the slab's 114 (Ga₄₈N₄₈H₉Cl₉), in a periodic cell of 11.01 by 11.01 Å at 120° (1.05 nm²) that is 32.5 Å high.", "dft": "Plane-wave PAW DFT in our DFT code, with a cutoff of 570 eV (around which the plane waves fade out), a 2×2 mesh of k-points shifted from Γ by 0.5 and 0.5 of a step, Gaussian smearing of 0.02 eV and a dipole correction. Each gas is one molecule in a box, at the same cutoff. Structures were converged on r²SCAN+rVV10's own forces, to 0.03 eV/Å unless a doubt says otherwise, by our optimiser, in which a learned potential only chooses the next point. Each energy is then a single point with a search for lower electronic states, magnetic ones included. The values in HSE06-D3(BJ), rev-vdW-DF2, RPBE and ωB97M-V are such single points on r²SCAN+rVV10's structures, and not those methods' own minima or saddles. RPBE has no dispersion term, so can put a state that dispersion binds, as it does a large adsorbed molecule, far too high.", "search": "Each changed surface was searched with the potential PET-MAD-S 1.6, learned from r²SCAN without spin, with D3(BJ) added, in 144 relaxations from random starts, short hot dynamics, ligands placed anew and hops of anions. Only forms in which every ligand is whole and bonded to the reacting atom, and no other metal atom has moved by over 1.6 Å, were counted. Molecules' shapes and spins were searched with the learned potential OrbMol-v2. DFT relaxed the lowest one or few of each, and its own lowest is given. A lower form may exist."}, "known_errors": ["This sort missed our check against the temperatures at which chlorosilanes and TiCl₄ begin to etch fluoride powders, which tests only an order. Over 17 cases, the energy of an atom's whole removal from one flat face in r²SCAN+rVV10 put 28 of 38 like pairs (74%) in the measured order, where the mark was 75% and chance gives 50%. Those cases rest on seven slabs, and no other ligand or sort of surface was tested.", "A search with twice the effort and another seed led DFT to a form of one of the changed surfaces over 0.1 eV lower in 11 of 46 repeated cases (by up to 1.33 eV). Those repeats were made without any deeper search. On halides, slabs with 1.5 to 2.1 times the atoms changed 12 cases' energies by 0.076 eV on average (2.1% of their mean size), and by at most 0.22. VASP, on the same structures and where it found the same total moments, changed 26 cases' energies by 0.035 eV on average (1.3% of their mean size), and by at most 0.18. A finer k-mesh changed 24 cases' energies by 0.007 eV on average (0.2% of their mean size), and by at most 0.08.", "With two or more ligands on the atom, one search alone can miss a far lower form. ", "Molecules and crystals passed our check of the changes between like cases, against measured or tabulated enthalpies, which include the vibrations that these energies lack. r²SCAN+rVV10's mean errors, with their shares of the enthalpies' mean size, were 0.17 eV (5%) for 19 sublimations of halides, 0.10 eV (9%) for 13 gaseous dimers and adducts, 0.31 eV (33%) for 9 gas reactions that each exchange two to four F for Cl (half of it from InF₃ alone) and 0.33 eV (35%) for 4 reactions that form gaseous acetylacetonates. In the first two groups its values mostly lie above the enthalpies. On r²SCAN+rVV10's structures the four shares were 4, 8, 50 and 52% in HSE06-D3(BJ); 11, 10, 39 and 46% in rev-vdW-DF2; 43, 42, 41 and 53% in RPBE; 4, 5, 35 and 24% in ωB97M-V.", "Energies are electronic ones, extrapolated to no smearing, with no zero-point, thermal or entropy terms and no spin–orbit coupling. They hold for this slab and coverage, and the slab's size wasn't varied for this case.", "These are differences between minima. No barrier was calculated, nor any decomposition of the ligands, and each gas is the one written molecule, though some would condense or form larger ones."], "doubts": ["The slab is undoped, so the field of the crystal's spontaneous polarisation isn't screened by carriers."], "values": [{"quantity": "energy to take up the last ligand from its acid", "definition": "[the starting surface] + H₂ → [the surface with 1 H on its Ga atom and 1 Cl fewer] + HCl", "eV": {"r²SCAN+rVV10": 0.92, "HSE06-D3(BJ)": 0.87, "rev-vdW-DF2": 0.86, "RPBE": 0.37, "ωB97M-V": 0.88}, "agreement": "The 4 methods with dispersion agree on the sign, and span 0.06 eV, or 7% of r²SCAN+rVV10's value. RPBE, without dispersion, has the same sign as r²SCAN+rVV10."}], "notes": ["With 1 H, 3 of the surface's own Cl have gone to new sites, and that state's energy includes this, on which the methods can differ much."], "states": {"about": "All of these are r²SCAN+rVV10's, unless a key names another method. An atom's number is its place in the cell, and a bonded neighbour is any atom within about 1.3 times the sum of the covalent radii. A slab's gap and edges are those of the whole thin slab at its k-points, surface states and underside included, so they aren't the material's own. Those points omit Γ, so they can overstate even the slab's gap, and serve only to compare states. The dipole is the whole cell's, and is positive where its positive end is on top. Numbers differ from state to state. Positions are those of the reacting atom, its ligands and their bonded neighbours, or of the atoms around a vacancy, with the vacuum along +z.", "each": [{"state": "the starting surface", "formula": "Ga₄₈N₄₈H₉Cl₉", "bonded_neighbours_Å": {"Ga90": "N74 1.95, N78 1.97, N81 1.98, Cl111 2.58, Cl107 2.64"}, "bonds_that_tie_it_to_the_surface_Å": {"Ga90": [1.95, 1.97, 1.98, 2.58, 2.64]}, "bader_charges_e": {"Ga90": 1.68}, "gap_eV": {"r²SCAN+rVV10": 3.03, "HSE06-D3(BJ)": 3.75}, "band_edges_from_the_vacuum_eV": {"r²SCAN+rVV10": {"highest_filled": -7.92, "lowest_empty": -4.89}, "HSE06-D3(BJ)": {"highest_filled": -8.5, "lowest_empty": -4.75}}, "dipole_e_Å": -2.03, "positions_Å": "N74 3.71 -0.10 14.73; N78 3.63 3.10 14.79; N81 6.39 1.68 14.70; Ga90 4.57 1.50 15.44; Cl107 2.76 0.96 17.29; Cl111 6.00 0.35 17.26"}, {"state": "the surface with 1 H on its Ga atom and 1 Cl fewer", "formula": "Ga₄₈N₄₈H₁₀Cl₈", "other_starts_relaxed_by_dft_lie_higher_by_eV": [0.0, 0.0, 0.0], "bonded_neighbours_Å": {"Ga90": "H114 1.53, N74 1.97, N78 1.99, N81 2.00"}, "bonds_that_tie_it_to_the_surface_Å": {"Ga90": [1.97, 1.99, 2.0]}, "ligands'_bonds_to_metal_atoms_Å": ["H: H114–Ga90 1.53"], "rise_from_its_starting_place_Å": 0.07, "bader_charges_e": {"Ga90": 1.47, "H114": -0.32}, "gap_eV": {"r²SCAN+rVV10": 2.64, "HSE06-D3(BJ)": 3.38}, "band_edges_from_the_vacuum_eV": {"r²SCAN+rVV10": {"highest_filled": -7.7, "lowest_empty": -5.06}, "HSE06-D3(BJ)": {"highest_filled": -8.31, "lowest_empty": -4.93}}, "dipole_e_Å": -2.14, "positions_Å": "N74 3.67 0.01 14.72; N78 3.71 3.11 14.66; N81 6.47 1.53 14.80; Ga90 4.61 1.55 15.51; H114 4.59 1.61 17.04"}, {"state": "H₂", "formula": "H₂", "bonded_neighbours_Å": {"H1": "H2 0.74"}, "bader_charges_e": {"H1": 0.0, "H2": 0.0}}, {"state": "HCl", "formula": "HCl", "bonded_neighbours_Å": {"H1": "Cl2 1.28"}, "bader_charges_e": {"H1": 0.29, "Cl2": -0.29}}]}, "run_times": ["r²SCAN+rVV10 relaxation in our DFT code, with the learned potential PET-MAD choosing the steps, 5 runs (114 atoms): 104 to 748 s each on 16 vCPUs (AMD EPYC, Intel Xeon).", "r²SCAN+rVV10 single point in our DFT code, with a search for lower electronic states, 5 runs (114 atoms): 192 to 405 s each on 16 vCPUs (AMD EPYC, Intel Xeon).", "search for low forms with the learned potential PET-MAD and D3(BJ), 2 runs (114 atoms): 1,334 to 3,644 s each on 16 vCPUs (AMD EPYC).", "rev-vdW-DF2 single point in our DFT code, with a search for lower electronic states, 2 runs (114 atoms): 173 to 235 s each on 16 vCPUs (Intel Xeon).", "RPBE single point in our DFT code, with a search for lower electronic states, 2 runs (114 atoms): 128 to 323 s each on 16 vCPUs (AMD EPYC, Intel Xeon).", "HSE06-D3(BJ) single point in our DFT code, with a search for lower electronic states, 2 runs (114 atoms): 27 s each on one H100.", "ωB97M-V single point in our DFT code, with a search for lower electronic states, 2 runs (114 atoms): 73 to 77 s each on one H100.", "search for a molecule's low forms with the learned potential OrbMol-v2, 2 runs (2 atoms): 9 to 16 s each on 8 vCPUs (AMD EPYC).", "r²SCAN+rVV10 relaxation of a molecule in our DFT code, with the learned potential OrbMol-v2 choosing the steps, 2 runs (2 atoms): 10 to 13 s each on 16 vCPUs (AMD EPYC).", "r²SCAN+rVV10 single point of a molecule in our DFT code, with a search for lower electronic states, 2 runs (2 atoms): 37 s each on 8 vCPUs (AMD EPYC).", "rev-vdW-DF2 single point of a molecule in our DFT code, with a search for lower electronic states, 2 runs (2 atoms): 16 to 21 s each on 8 vCPUs (AMD EPYC).", "RPBE single point of a molecule in our DFT code, with a search for lower electronic states, 2 runs (2 atoms): 8 to 9 s each on 8 vCPUs (AMD EPYC).", "HSE06-D3(BJ) single point of a molecule in our DFT code, with a search for lower electronic states, 2 runs (2 atoms): 17 to 20 s each on 8 vCPUs (AMD EPYC).", "ωB97M-V single point of a molecule in our DFT code, with a search for lower electronic states, 2 runs (2 atoms): 60 to 71 s each on 8 vCPUs (AMD EPYC)."]}